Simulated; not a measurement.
{"formula": "Ca5Rh2Zn5", "space_group": "C2/m", "property": "electric field gradients and quadrupole couplings", "method": {"name": "r²SCAN", "program": "dft", "known_error": "In our tests on 74 crystals, 83 quadrupole couplings of various elements lay typically 10% from the measured ones, and within 25% four times in five, though small ones can be far off."}, "notes": ["The gradients are for atoms at rest. Vzz is the tensor's principal value of largest size. A coupling is the size of eQVzz/h, for the isotope's tabulated quadrupole moment Q (Stone, IAEA, INDC(NDS)-0833, 2021). A site's number counts its element's sites in the structure's order."], "caution": "Some of these results are doubtful; see the notes after them.", "structure": {"cell": {"a": 15.584, "b": 4.132, "c": 11.462, "beta": 130.82}, "sites": [["Ca", "2a", 0, 0, 0], ["Ca", "4i", 0.2969, 0, 0.4173], ["Ca", "4i", 0.3803, 0, 0.1804], ["Rh", "4i", 0.3924, 0, 0.7447], ["Zn", "2c", 0, 0, 0.5], ["Zn", "4i", 0.0636, 0, 0.3287], ["Zn", "4i", 0.289, 0, 0.8402]], "relaxed_in": "r²SCAN", "starting_structure": "a calculated one from the Alexandria database"}, "values": {"sites": {"Ca1": {"Vzz_1e21_V_per_m2": 3.11, "asymmetry": 0.42, "isotope": "43Ca", "quadrupole_coupling_size_MHz": 3.07, "highest_NQR_line_MHz": 0.645}, "Ca2": {"Vzz_1e21_V_per_m2": 1.96, "asymmetry": 0.82, "isotope": "43Ca", "quadrupole_coupling_size_MHz": 1.93, "highest_NQR_line_MHz": 0.384}, "Ca3": {"Vzz_1e21_V_per_m2": -2.13, "asymmetry": 0.22, "isotope": "43Ca", "quadrupole_coupling_size_MHz": 2.1, "highest_NQR_line_MHz": 0.448}, "Rh": {"Vzz_1e21_V_per_m2": 4.28, "asymmetry": 0.47}, "Zn1": {"Vzz_1e21_V_per_m2": -4.1, "asymmetry": 0.14, "Vzz_axis": "towards a neighbouring Zn", "isotope": "67Zn", "quadrupole_coupling_size_MHz": 12.1, "highest_NQR_line_MHz": 3.62}, "Zn2": {"Vzz_1e21_V_per_m2": 7.58, "asymmetry": 0.3, "Vzz_axis": "at 89° to its shortest bond (to Rh)", "isotope": "67Zn", "quadrupole_coupling_size_MHz": 22.3, "highest_NQR_line_MHz": 6.59}, "Zn3": {"Vzz_1e21_V_per_m2": -6.67, "asymmetry": 0.05, "Vzz_axis": "towards a neighbouring Rh", "isotope": "67Zn", "quadrupole_coupling_size_MHz": 19.7, "highest_NQR_line_MHz": 5.9}}}, "ground_state": {"method": "r²SCAN", "program": "dft", "energy_above_hull_meV_per_atom": 71, "magnetic_order": "none"}, "notes_on_the_results": {"notes": ["At Ca1, Ca2, Ca3 and Rh, a coarser mesh of k-points may change the gradient by up to a quarter, or by 0.04 × 10²¹ V/m² where it is small.", "Where the asymmetry is near 1, Vzz's sign and axis say little."]}, "run_times": {"this_property": ["r²SCAN single point with electric field gradients, 2 runs (12 atoms): 20 s (375 k-points) and 33 s (756 k-points) on 16 vCPUs (AMD EPYC)."]}}